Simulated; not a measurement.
{"formula": "ZnAs2", "space_group": "P2_1/c", "property": "band gap's change with temperature", "method": {"name": "the non-adiabatic theory of Allen, Heine and Cardona, with r²SCAN's electrons and harmonic phonons from displaced atoms in a supercell, and a learned potential's thermal expansion", "program": "VASP 6.6.1, with our DFT code for the Born charges, the electronic permittivity and the expansion's effect on the gap; UPET 0.3.1 for the learned potentials; phonopy 4.13.0 to test the phonons; and our own scripts for the force constants, the longest polar waves, Fröhlich's estimate and the expansion", "known_error": "In our tests on tetrahedral group IV, III–V and II–VI semiconductors, 12 slopes near 300 K were typically 12% off measurement, mostly too gentle, and 15 zero-point shifts 40% off (most against the values in Miglio et al., arXiv:2011.12765), mostly too large in size, but other crystals may err far more: in LiH the method missed nearly all of the gap's measured fall from 0 to 300 K."}, "notes": ["Each shift, and each change of the cell, is from the static crystal, whose atoms are at rest. A band edge's shift is positive upward in energy. The edges' wave vectors are the ground state's, and a real or warm crystal may order its valleys otherwise. Excitons, spin–orbit coupling and the phonons' anharmonicity are left out.", "The thermal expansion is by the quasi-harmonic approximation to first order, in the learned potential PET-OMAD, on a structure that the potential relaxed and DFT didn't. Its strains are put on the cell that is given, and DFT gives their effect on the gap.", "Such potentials' expansions are typically 10 to 20% off measurement, and sometimes far more, and they often err on which axis expands more.", "The phonons were calculated in one supercell, of 48 atoms and with one wave vector for its electrons, and interpolated to a mesh of 8×10×10, with a correction for longer polar waves.", "Fröhlich's binding, αħω, is what the field of the polar phonons alone would give a carrier at its band edge, and is only for comparison. Its mass is the square of the mean of √m over directions and over the edge's bands, a polar phonon's energy from the edge.", "The gap at 300 K is the ground state's gap plus the shift, so it has that gap's error."], "structure": {"cell": {"a": 9.272, "b": 7.691, "c": 8.016, "beta": 102.5}, "sites": [["Zn", "4e", 0.0819, 0.2492, 0.3948], ["Zn", "4e", 0.3889, 0.6004, 0.2232], ["As", "4e", 0.0669, 0.7444, 0.8923], ["As", "4e", 0.2377, 0.5127, 0.4329], ["As", "4e", 0.2433, 0.5084, 0.9365], ["As", "4e", 0.3851, 0.5758, 0.7195]], "relaxed_in": "r²SCAN", "starting_structure": "a measured one from the Crystallography Open Database"}, "values": {"slope_at_300_K_meV_per_K": -0.27, "zero_point_shift_meV": -41, "shift_at_300_K_meV": -97, "change_from_0_to_300_K_meV": -56, "band_gap_at_300_K_in_r²SCAN_eV": 0.42, "by_vibrations_at_a_fixed_lattice": {"slope_at_300_K_meV_per_K": -0.23, "zero_point_shift_meV": -34, "shift_at_300_K_meV": -84}, "by_thermal_expansion": {"slope_at_300_K_meV_per_K": -0.04, "zero_point_shift_meV": -6, "shift_at_300_K_meV": -14}, "valence_edge_at_a_fixed_lattice": {"at": "Γ", "slope_at_300_K_meV_per_K": 0.13, "zero_point_shift_meV": 19, "shift_at_300_K_meV": 47}, "conduction_edge_at_a_fixed_lattice": {"at": "Γ", "slope_at_300_K_meV_per_K": -0.1, "zero_point_shift_meV": -15, "shift_at_300_K_meV": -37}, "frohlich_coupling": {"hole": 0.16, "electron": 0.097}, "frohlich_binding_meV": {"hole": 4, "electron": 2}, "frohlich_mass_m_e": {"hole": 0.4, "electron": 0.15}, "mean_electronic_permittivity": 11.4, "mean_static_permittivity": 12.8, "mean_polar_phonon_meV": 22, "mean_phonon_meV": 21, "rms_displacement_along_one_axis_pm": {"Zn": {"0 K": 4.7, "300 K": 10.4}, "As": {"0 K": 4.1, "300 K": 9.1}}, "volume_change_in_a_learned_potential_percent": {"0 K": 0.48, "300 K": 1.0}, "axes_change_at_300_K_in_a_learned_potential_percent": {"a": 0.45, "b": 0.34, "c": 0.21}}, "measured": ["The measured band gap is 1.05 eV, a direct gap, at an unstated temperature, from exciton absorption spectra, taken here to be of the form with space group P2_1/c (quoted by Yeshchenko et al., arXiv:cond-mat/0103388, 2001).", "A measured gap includes the effects of vibrations and of spin–orbit coupling, which usually narrow it, and an optical one is lower again by the exciton's binding. Where the gap is indirect, a value that isn't said to be direct or indirect may be the lowest direct gap.", "Measured: band gap 0.98 eV (300 K, exciton line in transmission plus binding energy).", "Measured: static permittivity 15."], "ground_state": {"method": "r²SCAN", "program": "our DFT code", "energy_above_hull_meV_per_atom": 0, "band_gap_eV": 0.51, "magnetic_order": "none"}, "notes_on_the_results": {"notes": ["A second learned potential, PET-MAD, gives its own expansion, likewise of a structure that it relaxed, which moves the gap by −6 meV at 0 K and −12 meV at 300 K, with a slope of −0.034 meV/K.", "Halving that mesh moves the shifts at 0 and 300 K by 5 and 3 meV, and the slope by 0.01 meV/K.", "In VASP's runs for the vibrations, the gap between the wave vectors of the ground state's edges is 0.51 eV before any shift.", "The remaining notes are on the crystal's structure and ground state.", "At its size, the gap in r²SCAN is typically 20 to 40% too narrow, by our tests, and can be under half the real one."]}, "run_times": {"this_property": ["Our DFT code, r²SCAN DFPT permittivity and Born charges with their ground state (24 atoms, 72 k-points, 800-point k-mesh for the field's response in a reduced basis): 22 min on 32 vCPUs (Intel Xeon).", "The learned potential PET-OMAD, relaxation, and quasi-harmonic phonons in supercells (24-atom unit cell): 2.0 min on 16 vCPUs (Intel Xeon).", "Our DFT code, r²SCAN single point, 7 runs (24 atoms, 72 k-points): 12 to 32 s each on 16 vCPUs, summing to 2.9 min.", "Our DFT code, r²SCAN single point with band energies, 8 runs (24 atoms, 40 k-points): from 14 s (bands at 5 k-points) to 75 s (bands at 44 k-points) on 16 vCPUs, summing to 3.6 min.", "The learned potential PET-MAD, relaxation, and quasi-harmonic phonons in supercells (24-atom unit cell): 3.6 min on 16 vCPUs (AMD EPYC)."]}}